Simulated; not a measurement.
{"formula": "Ce9Ni26P12", "space_group": "P-6m2", "property": "orbital make-up of the electronic states", "method": {"name": "r²SCAN, with Löwdin's projections of the states", "program": "our DFT code", "known_error": "In our tests on 61 crystals, our DFT code and VASP agreed within 0.05 eV on a centre and 1 point on a share nine times in ten, but another choice of orbitals often changes a share by 10 to 60% of itself, and typically moves a centre by 0.1 eV, or by 0.3 for an early metal's d and 0.7 for a metal's p."}, "notes": ["Our DFT code projects the states on free atoms' orbitals, made orthogonal by Löwdin's method, and our own script averages over energy, so counts and shares are approximate.", "A shell's centre is the mean energy of the middle 80% of its filled states, over all its element's atoms, and its marks are the means around their 10% and 90% points. Its count includes its share of the bonds, so a formally empty shell has one too.", "Energies are from the Fermi level, and states are counted down to −12 eV, or −17 for Ce 5d and P 3p. A shell may have gaps between its marks, so its centre is a mean and needn't be a level. Weight in a distant band can pull a mark far out, and the centre too.", "Densities of states are of both spins, and are converged to about 5%, except beside narrow peaks and in dips. Those at the Fermi level are averaged over about 0.1 eV, so beside a steep edge they take in its tail.", "The rest of the states lies in shells that aren't named, such as most elements' outer s, or in no orbital, as between the atoms. Most metals' empty p shells aren't projected on, so their neighbours' counts and shares take in part of that weight.", "The d shell of Ce is wide enough to take in part of the neighbours' states, so its weight in the filled states and at the Fermi level can be too high.", "These states are calculated without spin–orbit coupling, which would split Ce 4f.", "The remaining notes are on the crystal's structure and ground state.", "r²SCAN leaves the 4f electron of trivalent Ce at the Fermi level, which can make an insulator a metal. A partly filled 4f shell has several states in r²SCAN, and a calculation can end in one that is up to 0.1 eV per atom above the lowest.", "r²SCAN can give a metal moments that are too large, or that the real one lacks, and can choose the wrong order."], "caution": "The crystal's structure or ground state is in some doubt; see the notes after the results.", "structure": {"cell": {"a": 14.229, "c": 3.826}, "sites": [["Ce", "3j", 0.2415, 0.7585, 0], ["Ce", "3j", 0.5259, 0.4741, 0], ["Ce", "3k", 0.9092, 0.0908, 0.5], ["Ni", "1a", 0, 0, 0], ["Ni", "1d", "1/3", "2/3", 0.5], ["Ni", "3j", 0.7313, 0.2687, 0], ["Ni", "3k", 0.144, 0.856, 0.5], ["Ni", "3k", 0.432, 0.568, 0.5], ["Ni", "3k", 0.6107, 0.3893, 0.5], ["Ni", "6l", 0.0035, 0.285, 0], ["Ni", "6m", 0.4093, 0.121, 0.5], ["P", "3j", 0.0932, 0.9068, 0], ["P", "3j", 0.8186, 0.1814, 0], ["P", "6m", 0.0571, 0.3874, 0.5]], "relaxed_in": "r²SCAN", "starting_structure": "a measured one from the Crystallography Open Database"}, "values": {"filled_shells": {"Ce 5d": {"electrons_per_atom": 2.6, "centre_eV": -2.97, "lower_mark_eV": null, "upper_mark_eV": -0.4}, "Ce 4f": {"electrons_per_atom": 1.1, "centre_eV": -0.85, "lower_mark_eV": -3.1, "upper_mark_eV": -0.1}, "Ni 3d": {"electrons_per_atom": 8.8, "centre_eV": -2.17, "lower_mark_eV": -4.0, "upper_mark_eV": -0.7}, "P 3p": {"electrons_per_atom": 3.7, "centre_eV": -4.65, "lower_mark_eV": -6.5, "upper_mark_eV": -1.3}}, "states_at_the_fermi_level_per_eV_per_atom": 0.83, "mean_states_per_eV_per_atom_in_ranges_from_the_fermi_level": {"−1.5 to 0 eV": 1.14, "−0.3 to 0 eV": 1.06, "0 to 0.3 eV": 0.9, "0 to 1.5 eV": 1.99}, "shares_at_the_fermi_level_percent": {"Ni 3d": 38, "Ce 4f": 34, "Ce 5d": 12, "P 3p": 9, "the rest": 7}, "states_at_the_fermi_level_per_eV_per_atom_of_its_element": {"Ce 5d": 0.52, "Ce 4f": 1.47, "Ni 3d": 0.57, "P 3p": 0.3}}, "ground_state": {"method": "r²SCAN", "program": "our DFT code", "energy_above_hull_meV_per_atom": 40, "magnetic_order": "ferrimagnetic", "kind_of_order_is_decided_in_this_method": false}, "notes_on_the_results": {"notes": ["Part of Ce 5d lies far down, among the s bands, which pull its lower mark down to −8.2 eV, so that isn't given as a value.", "Within 1.5 eV of the Fermi level the density of states, per eV and atom and averaged over about 0.1 eV, is highest (3.81) at +0.70 eV. It stays above half of that from +0.38 to +1.03 eV. Within 1.5 eV of the Fermi level it is lowest (0.66) at the upper end of that range.", "The remaining notes are on the crystal's structure and ground state.", "Its volume ends 6% smaller than in the measured structure from which it began, which is beyond the usual error.", "An atom of Ni has a shortest bond of 2.30 Å, against 2.43 in the starting structure. So it may have ended in a lower spin state than the real crystal's, and then the structure, moments and gap aren't the real one's.", "The magnetic order is undecided, since the lowest states are too close to rank with confidence."]}, "run_times": {"this_property": ["Our DFT code, r²SCAN single point with density of states, with its SCF unconverged (47 atoms, 81 k-points, 612-point k-mesh for the density of states, spin-polarised): 31 min on 16 vCPUs (Intel Xeon).", "Our DFT code, r²SCAN single point with density of states (47 atoms, 81 k-points, 612-point k-mesh for the density of states, spin-polarised): 51 min on 32 vCPUs (Intel Xeon).", "Our DFT code, r²SCAN single point, 9 runs (47 atoms, spin-polarised): from 2.5 min to 5.4 min (both of those: 81 k-points, light settings) on 16 vCPUs (Intel Xeon), summing to 33 min.", "Together these used 44 vCPU-hours."]}}